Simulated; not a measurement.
{"formula": "Cs2NaSbBr6", "space_group": "Fm-3m", "property": "relaxed structure and formation energy", "method": {"name": "r²SCAN+rVV10", "program": "dft"}, "notes": ["A learned potential took the relaxation's first steps, and DFT finished it. No distortion of lower symmetry was looked for, except any that an order of spins or orbitals brings, so the crystal may be unstable against one.", "The values with spin–orbit coupling rest on a further run, with no atom moved. All the others leave it out.", "The hull is built from a list of measured and predicted phases of these elements, in the same method. Most of those were relaxed by a learned potential and then loosely by DFT, which in a few left the potential's cell as it was.", "The formation energy is relative to bcc Cs, bcc Na, rhombohedral Sb and solid Br₂.", "Our list of phases has no other structure of this formula, so none was compared.", "The relaxed crystal is itself among the listed phases, one from the Materials Project.", "The gap of a halide in r²SCAN+rVV10 is typically 25 to 35% too narrow, by our tests."], "structure": {"cell": {"a": 11.242}, "sites": [["Cs", "8c", 0.25, 0.25, 0.25], ["Na", "4a", 0, 0, 0], ["Sb", "4b", 0.5, 0.5, 0.5], ["Br", "24e", 0.2526, 0, 0]], "relaxed_in": "r²SCAN+rVV10", "before_relaxation": {"source": "a calculated one from the Materials Project", "space_group": "Fm-3m", "cell": {"a": 11.553}, "sites": [["Cs", "8c", 0.25, 0.25, 0.25], ["Na", "4a", 0, 0, 0], ["Sb", "4b", 0.5, 0.5, 0.5], ["Br", "24e", 0.2558, 0, 0]]}}, "values": {"formation_energy_eV_per_atom": -1.496, "energy_above_hull_meV_per_atom": 15, "cohesive_energy_eV_per_atom": 2.93, "band_gap_eV": 2.75, "gap_is_direct": false, "least_direct_gap_eV": 2.98, "density_g_per_cm3": 4.16, "volume_Å3_per_atom": 35.52, "magnetic_order": "none", "formation_energy_with_spin_orbit_eV_per_atom": -1.489, "band_gap_with_spin_orbit_eV": 2.67, "least_direct_gap_with_spin_orbit_eV": 2.89, "dimensions_of_bonding": 3, "is_polar": false, "nearest_neighbours_Å": {"Sb–Br": 2.78, "Na–Br": 2.84, "Cs–Br": 3.97}, "neighbours": {"Cs": "12 Br at 3.97 Å [CsBr₁₂ cuboctahedron]", "Na": "6 Br at 2.84 Å [NaBr₆ octahedron]", "Sb": "6 Br at 2.78 Å [SbBr₆ octahedron]", "Br": "1 Sb at 2.78 Å, 1 Na at 2.84 Å and 4 Cs at 3.97 Å"}, "lowest_mixture_of_other_formulas": [{"formula": "Cs3Sb2Br9", "space_group": "P-3m1", "share_of_atoms": 0.467, "formation_energy_eV_per_atom": -1.349, "structure_is_from": "the Materials Project"}, {"formula": "Cs3SbBr6", "space_group": "P4_2/m", "share_of_atoms": 0.333, "formation_energy_eV_per_atom": -1.563, "structure_is_by_analogy": true}, {"formula": "NaBr", "space_group": "Fm-3m", "share_of_atoms": 0.2, "formation_energy_eV_per_atom": -1.8, "structure_is_from": "the Materials Project"}], "energy_above_that_mixture_meV_per_atom": 15}, "notes_on_the_results": {"notes": ["Through its 6 Br, Na shares corners with 6 Sb. Through its 6 Br, Sb shares corners with 6 Na. That count leaves out Cs.", "No moments survive from a start with parallel spins.", "The band gap is indirect, from W to L. The least direct gap lies at L."], "on_the_method": {"known_error": "On compounds with a large volume per atom in our tests, it missed measured formation enthalpies by 0.06 eV per atom and volumes by 1.7% on average. Its competing phases and elements may have used any of our builds. Put on one zero, their energies agreed within 0.13 meV per atom in nine of ten, but about one magnetic run in fifty ended in another state."}}, "run_times": {"relaxation_and_ground_state": ["r²SCAN+rVV10 single point, 2 runs (10 atoms): 4 s (16 k-points) and 6 s (3×3×3 k-mesh, spin-polarised) on 4 vCPUs (AMD EPYC).", "r²SCAN+rVV10 relaxation (10 atoms, 3×3×3 k-mesh, 5 steps): 8 s on 4 vCPUs (AMD EPYC).", "r²SCAN+rVV10 relaxation (10 atoms, 5×5×5 k-mesh, 2 steps): 9 s on 16 vCPUs (Intel Xeon).", "r²SCAN+rVV10 single point with band energies, 2 runs (10 atoms, 3×3×3 k-mesh): 5 s (bands at 13 k-points) and 6 s (bands at 22 k-points) on 4 vCPUs (AMD EPYC).", "r²SCAN+rVV10+SOC single point with band energies (10 atoms, 16 k-points, bands at 10 k-points): 7 s on 16 vCPUs (Intel Xeon).", "Together these used 6.2 vCPU-minutes."]}}